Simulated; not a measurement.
{"formula": "CoNiCuGa", "space_group": "F-43m", "property": "magnetic ground state among collinear orders", "method": {"name": "r²SCAN", "program": "dft", "known_error": "On metals of V to Ni other than oxides and halides in our tests, it told rightly whether a magnet has a net moment or is an antiferromagnet in 82 of 96, made strong magnets' net moments 14% too large on average, and gave moments to 13 of 22 that have no magnetic order. Its competing phases and elements may have used any of our builds. Put on one zero, their energies agreed within 0.13 meV per atom in nine of ten, but about one magnetic run in fifty ended in another state."}, "notes": ["The moments are spins alone, and a site's is that within a sphere whose radius is about 0.4 of its atom's shortest bond.", "r²SCAN puts the magnetic metals Cr, Fe and Co too low in energy beside many of their compounds, so one that has been made can seem unstable, most of all where that element is among its competing phases.", "Plain r²SCAN's moments in the antiferromagnetic metals that we tested were about right where the measured ones are large, but 1 to 2 μB too high where those are about 2 μB or less. Plain r²SCAN also gives moments, small or large, to many metals that have no magnetic order."], "caution": "Some of these results are doubtful; see the notes after them.", "values": {"magnetic_order": "antiferromagnetic", "kind_of_order_is_decided_in_this_method": true, "net_moment_μB_per_formula_unit": 0.0, "site_moments_μB": {"Co": [1.51, -1.51], "Ni": [0.03, -0.03]}, "list_of_orders": [{"order": "the ground state's order (spins opposed in half of the Co–Co pairs at 4.03 Å and all at 5.70 Å)", "energy_meV_per_magnetic_atom": -51}, {"order": "spins opposed in 2/3 of the Co–Co pairs at 4.03 Å and 1/3 at 5.70 Å", "energy_meV_per_magnetic_atom": -32}, {"order": "spins opposed in 2/3 of the Co–Co pairs at 4.03 Å and none at 5.70 Å", "energy_meV_per_magnetic_atom": -28}, {"order": "parallel spins", "energy_meV_per_magnetic_atom": 0}]}, "structure": {"cell": {"a": 5.698}, "sites": [["Co", "4a", 0, 0, 0], ["Ni", "4b", 0.5, 0.5, 0.5], ["Cu", "4c", 0.25, 0.25, 0.25], ["Ga", "4d", 0.75, 0.75, 0.75]], "relaxed_in": "r²SCAN", "starting_structure": "a calculated one from the Alexandria database"}, "ground_state": {"method": "r²SCAN", "program": "dft", "energy_above_hull_meV_per_atom": 86}, "notes_on_the_results": {"notes": ["By their coarse meshes of k-points, the list's energies can be several meV off.", "Spins are opposed in half of the Co–Co pairs at 4.03 Å and in all at 5.70 Å. The spins form alternating (111) layers, 3.3 Å apart.", "This is the lowest state found from five collinear starts. The list's distances and energies, per Co, are from rougher runs with fewer k-points, on the structure relaxed from parallel spins. With the full k-points, and relaxed only where that promised a gain, this state lies 56 meV per Co below parallel spins. Relaxing this order promised next to no gain, so its structure is the one to which the parallel start relaxed. The list leaves out the state without moments, which lies at +143."]}}